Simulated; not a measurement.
{"title": "Selective deposition: AlMe₂(OiPr) [isopropoxodimethylaluminium] on a layer of the inhibitor AcOH [acetic acid] on amorphous SiO₂ with 4.1 OH per nm²", "layer": {"each_molecule_binds_by": "AcOH + OH* → C₂H₃O₂* + H₂O", "molecules_in_the_full_cell": 5, "molecules_per_nm2": 3.4, "note": "The layer is taken as given here, whether or not it would form and last at a process's temperature."}, "notation": "A star marks what is bound to the surface, and an inhibitor's group is written as its formula in square brackets.", "series": [{"series": "Selective deposition: AlMe₂(OiPr) [isopropoxodimethylaluminium] on a layer of AcOH [acetic acid] on each surface", "what_changes": "the surface"}, {"series": "Selective deposition: each precursor on a layer of AcOH [acetic acid] on amorphous SiO₂ with 4.1 OH per nm²", "what_changes": "the precursor"}, {"series": "Selective deposition: AlMe₂(OiPr) [isopropoxodimethylaluminium] on a layer of each inhibitor on amorphous SiO₂ with 4.1 OH per nm²", "what_changes": "the inhibitor"}], "method": {"slab": "The slab was cut from a glass that the learned potential PET-MAD-S 1.6 quenched from the melt, and that r²SCAN+rVV10 relaxed to zero stress. Its lower part is held, and the cut bonds there are capped with H or OH. That potential chose which silanols to condense, and annealed the top, and r²SCAN+rVV10 then chose among several forms. Learned potentials proposed the layer's packing. For this record DFT relaxed all but the 34 held atoms of the slab's 126 (Si₂₉C₁₀H₂₂O₆₅), in a periodic cell of 12.05 by 12.04 Å at 91° (1.45 nm²) that is 30 Å high. Those atoms and that height are the full layer's.", "dft": "Plane-wave PAW DFT, with a cutoff of 540 eV (around which the plane waves fade out), the Γ point alone, Gaussian smearing of 0.01 eV and a dipole correction. Each gas is one molecule in a box, at the same cutoff. Structures were converged on r²SCAN+rVV10's own forces, to 0.05 eV/Å, or at worst 0.1, unless a doubt says otherwise, by our optimiser, in which a learned potential only chooses the next point. Each energy is then a single point with a search for lower electronic states, magnetic ones included. The values in HSE06-D3(BJ), optB88-vdW, rev-vdW-DF2 and ωB97M-V are such single points on r²SCAN+rVV10's structures, and not those methods' own minima or saddles.", "search": "The structures were proposed by the potential PET-MAD (PET-MAD-S 1.6, learned from r²SCAN without spin), with D3(BJ) added. For binding, the whole precursor was dropped on the layer from up to 32 starts, and the lowest were briefly annealed with the layer. A reaction's own start counts as bound too, unless the potential's way in to it has a hump that would hinder it. A lower start behind such a hump is noted, or listed as a reaction if it binds by over 1.8 eV. Each search's energies count from the lowest, in DFT, of a few forms of the layer alone, among them any lower one that it had itself made. These reactions were searched, unless a note says otherwise: the sort that is fastest on the clean face and up to two others, at the roomiest places that the layer leaves, and the likeliest of a few sorts of attack on the inhibitor. For each, the precursor was lowered into the layer from up to 32 starts, held with its bonds half made, and annealed. The lowest structures were climbed to saddles, or scanned along those bonds. Where the top was low, the precursor was also drawn back out by stages, to look for a higher point on its way in. DFT then converged the best path's top and its products, but didn't follow the path between them. A saddle has a negative curvature in DFT along the reacting bonds, and may have soft unstable motions besides. Where none was reached, the top is a structure that springs held, without the springs' energy, which can lie above or below the true saddle. Where the way in has a top too, the values are for the one whose free energy at 500 K is estimated to be higher, and each rate takes whichever is higher by its own method and temperature. A second learned potential also annealed some of the best structures, and its structure is used where DFT found that clearly lower. A lower pose or path, or another reaction altogether, may exist.", "states": "All of these are r²SCAN+rVV10's, unless a key names another method. An atom's number is its place in the cell, and a bonded neighbour is any atom within about 1.3 times the sum of the covalent radii, which at a saddle can be a mere contact. Energies count from the surface before the step, with any arriving gas far away. A slab's gap and edges are those of the whole thin slab at its k-points, surface states and underside included, so they aren't the material's own. The dipole is the whole cell's, and is positive where its positive end is on top. The room above a site is the mean distance to the inhibitors' nearest heavy atom from points 1.5, 3 and 4.5 Å above it, each counted up to 6 Å. Positions are those of the precursor and the atoms that hold it, with the vacuum along +z.", "rates": "Rates are by transition-state theory, from each named method's energies on r²SCAN+rVV10's structures, with a value for each temperature. The spread is the range of the methods' logarithms. rev-vdW-DF2 and optB88-vdW are close kin, so their agreement shows little. Gases are ideal, with their translation, rigid rotation, symmetry number and spin. Calculated vibrations are r²SCAN+rVV10's harmonic ones, of the whole molecule and of the surface's light atoms that it engages. A small imaginary one counts as real, and any under 50 cm⁻¹ is raised to that. Estimated vibrations come from a rule of ours, which turns a gas's rigid motions into soft vibrations and is fitted to calculated ones, so their prefactors are only typical ones. On 919 calculated states, most of them outside that fit, it misses the free energy's thermal part by 12% on average (about 13-fold in a rate at 280 °C), and by far more with bulky ligands, so it's shifted to match a like calculated state where there is one. For a bulky precursor that is bonded or reacting on an insulator's layer, that shift instead comes from fits of ours to how tightly its structure is held, made on about 4,000 calculated states. With each face left out in turn, they miss those states' thermal part by 5% on average (about threefold in a rate at 250 °C). They're less sure in the most crowded states, and at a top that is no saddle. Every site is taken to cover 0.2 nm², to match the calculated one, to ignore its neighbours and to trap each molecule that strikes it while it's empty. Desorption follows from that by detailed balance. “At once” marks a constant over kT/h, about 10¹³ s⁻¹, where this theory fails and no spread is given. A reaction's rate is how fast an unreacted site is converted for good, if that were its only reaction. A product can fall back until its by-product leaves, or until a further step uses it up, which is assumed to take a second. Only the time that a site spends unreacted is counted, so a rate can exceed that step's. The rate includes the wait for a molecule, so it can't exceed the collisions, and methods that all reach that limit may still differ on the barrier. Tunnelling, other conformers and a weakly bound molecule's free gliding are left out, so the spread isn't the whole error. These are single steps on an ideal face, and not rates of growth."}, "known_errors": ["This method's transition states missed our check against measurements: r²SCAN+rVV10 put 18 of 19, mostly of small molecules on silicon and metals, lower against the gas than experiments do, and was off by 0.38 eV on average (76% of their mean size, or 3.7 decades in a rate at 250 °C), and rev-vdW-DF2 by 0.30 eV (59%). A second check judged r²SCAN+rVV10's mean errors by pass marks that we fixed beforehand. Its measurements are mostly of small molecules, and its desorptions mostly of weakly bound ones, near 200 K. The 55 free-energy barriers to desorption from metals were 22% off, mostly too high, which passes, but is no better than guessing one value for all (rev-vdW-DF2 was 30% off, mostly too low, and misses). Without Au and Ag r²SCAN+rVV10's error is 32%, which would miss. The 31 on bare oxides and graphite were 18% off, which passes (rev-vdW-DF2 was 29% off, and misses). The 20 prefactors of desorption were 1.5 decades off, mostly too high, which only just passes, but is no better than guessing one value for all. The 16 free-energy barriers to a first reaction on metals were 26% off, mostly too low, which misses (rev-vdW-DF2 was 26% off, mostly too low, and misses). The 14 free-energy barriers to a layer's decomposition on metals were 51% off, mostly too high, which misses, and is no better than guessing one value for all (rev-vdW-DF2 was 50% off, and misses). The worst was four times too high, in a perfect layer that left its fragments no free site, and 3 more layers gave no value. The 10 chances that a precursor reacts at a collision were 4.2 decades off, too high in 8, which misses, and is no better than guessing one value for all (rev-vdW-DF2 was 4.0 decades off, too high in 8, and misses). About half of those references are our estimates from the dose that saturates a face, whereas the calculation is for its best site. The 12 chances that H₂ or CH₄ reacts at a collision with a metal were 1.6 decades off, too high in 12, which passes (rev-vdW-DF2 was 1.0 decades off, too high in 10, and passes). The 43 full layers' densities were 27% off, which misses. On metals the outcome was right for 42 of 43 molecules that react on heating, and 18 of 27 that leave whole, which misses. Another 5 of its slowest cases hadn't ended. No rate was checked for a precursor of Mo, Ru or Hf, on a native oxide, or for any precursor on a layer.", "The layer is one packing in a small periodic cell, on an ideal slab, and a missing molecule repeats in every cell. A real layer has a range of gaps, and boundaries and dirt, and can spread aside to make room. A co-reactant can also change it, as by hydrolysing a silane's remaining ligands. So these numbers don't say whether a real film grows. No barrier in a layer has been checked against a measurement.", "Forty cases on layers were searched again, from another seed and with twice the effort. In r²SCAN+rVV10, 76 bound states moved by 0.06 eV on average (5% of the binding), and three were lower by 0.2 to 0.9 eV. 126 reactions' tops moved by 0.15 eV (13% of their mean distance from the gas's level): 12 were lower by 0.2 to 1.3 eV, and 14 higher by 0.2 to 1.0. So the fastest rate at 250 °C moved over a hundredfold on 17 of 75 faces. Both searches share their potentials and their rules for sites, and can miss the same path.", "Outside the rates, energies are electronic ones, extrapolated to no smearing, with no zero-point, thermal or entropy terms and no spin–orbit coupling. They hold for this slab and coverage, and the slab's size wasn't varied for this case.", "These are calculated steps on ideal slabs, and no forecast of whether or where a film grows, even where the methods agree. A rule that we built on such steps called 22 of 50 published cases of selective deposition rightly (44%), where always saying “no selectivity” gets 25.", "The SiO₂ slab isn't in its lowest form. The values here count from the slab as it was prepared, unless they say otherwise."], "doubts": ["This is one patch of 1.5 nm² of one glass, whose sites differ from each other and from other patches'. It has strained small rings, and hollows about 5 Å deep."], "on_the_full_layer": {"the_layer_alone": {"room_above_the_roomiest_site_Å": 3.6, "gap_eV": {"r²SCAN+rVV10": 5.3, "HSE06-D3(BJ)": 6.63}, "band_edges_from_the_vacuum_eV": {"r²SCAN+rVV10": {"highest_filled": -6.75, "lowest_empty": -1.45}, "HSE06-D3(BJ)": {"highest_filled": -7.69, "lowest_empty": -1.06}}, "dipole_e_Å": -0.03}, "binding": {"value": {"quantity": "adsorption energy of the whole precursor, which is negative where it binds", "eV": {"r²SCAN+rVV10": -1.46, "HSE06-D3(BJ)": -1.44, "optB88-vdW": -1.53, "rev-vdW-DF2": -1.27, "ωB97M-V": -1.46}, "agreement": "The slab's 5 methods with dispersion agree on the sign, and span 0.26 eV, or 18% of r²SCAN+rVV10's value."}, "held_by": "bonding of its Al to an inhibitor's O", "shortest_distances_Å": {"its Al to an inhibitor's O": 1.93}, "height_of_its_Al_above_the_undisturbed_layer's_highest_heavy_atom_Å": 0.4, "bader_charge_of_the_bound_molecule_e": 0.04}, "reactions": [{"sort": "exchange of its OiPr with the face's O–H", "equation": "O–H* + AlMe₂(OiPr) → O–AlMe₂* + iPrOH", "outcome": "DFT converged a saddle. On the way in between the inhibitors, the potential found no hump that lay above both its own top of the reaction and a level 1.1 eV under the gas.", "doubts": ["Some of these results are doubtful; see the notes after them."], "values": [{"quantity": "energy of the saddle, from the layer and the gas apart", "eV": {"r²SCAN+rVV10": -0.59, "HSE06-D3(BJ)": -0.49, "optB88-vdW": -0.65, "rev-vdW-DF2": -0.37, "ωB97M-V": -0.63}, "agreement": "The slab's 5 methods with dispersion agree on the sign, and span 0.28 eV, or 47% of r²SCAN+rVV10's value."}, {"quantity": "barrier, from the bound precursor to the saddle", "eV": {"r²SCAN+rVV10": 0.88, "HSE06-D3(BJ)": 0.95, "optB88-vdW": 0.88, "rev-vdW-DF2": 0.89, "ωB97M-V": 0.83}, "agreement": "The slab's 5 methods with dispersion span 0.12 eV, or 14% of r²SCAN+rVV10's value."}, {"quantity": "reaction energy with all the products on the surface, from the layer and the gas apart", "eV": {"r²SCAN+rVV10": -1.23, "HSE06-D3(BJ)": -1.11, "optB88-vdW": -1.27, "rev-vdW-DF2": -0.98, "ωB97M-V": -1.3}, "agreement": "The slab's 5 methods with dispersion agree on the sign, and span 0.32 eV, or 26% of r²SCAN+rVV10's value."}, {"quantity": "reaction energy with its last product in the gas, from the layer and the gas apart", "eV": {"r²SCAN+rVV10": -0.92, "HSE06-D3(BJ)": -0.91, "optB88-vdW": -0.86, "rev-vdW-DF2": -0.71, "ωB97M-V": -0.94}, "agreement": "The slab's 5 methods with dispersion agree on the sign, and span 0.23 eV, or 25% of r²SCAN+rVV10's value."}], "states": [{"state": "the reaction's top", "energy_eV": -0.59, "lengths_Å": {"H91–O139": 0.99, "Al127–O90": 2.54, "O90–H91": 1.7, "Al127–O139": 1.91}, "height_of_its_Al_above_the_undisturbed_layer's_highest_heavy_atom_Å": -0.3, "bonded_neighbours_Å": {"O90": "Si72 1.55", "H91": "O139 0.99", "Al127": "O139 1.91, O95 1.92, C132 1.97, C128 1.97", "O139": "H91 0.99, C137 1.46, Al127 1.91"}, "bader_charges_e": {"O90": -1.61, "H91": 0.66, "Al127": 2.48, "O139": -1.31}, "gap_eV": {"r²SCAN+rVV10": 3.59, "HSE06-D3(BJ)": 4.68}, "dipole_e_Å": -0.36}, {"state": "the products on the surface", "energy_eV": -1.23, "lengths_Å": {"H91–O139": 0.98, "Al127–O90": 1.81, "O90–H91": 2.79, "Al127–O139": 1.96}, "height_of_its_Al_above_the_undisturbed_layer's_highest_heavy_atom_Å": -0.8, "bonded_neighbours_Å": {"O90": "Si72 1.58, Al127 1.81", "H91": "O139 0.98", "Al127": "O90 1.81, O139 1.96, C128 1.97, C132 1.98", "O139": "H91 0.98, C137 1.46, Al127 1.96"}, "bader_charges_e": {"O90": -1.68, "H91": 0.64, "Al127": 2.48, "O139": -1.27}, "gap_eV": {"r²SCAN+rVV10": 4.13, "HSE06-D3(BJ)": 5.13}, "dipole_e_Å": -0.18}, {"state": "the surface without what leaves", "energy_eV": -0.92, "lengths_Å": {"Al127–O90": 1.79}, "height_of_its_Al_above_the_undisturbed_layer's_highest_heavy_atom_Å": -1.1, "bonded_neighbours_Å": {"O90": "Si72 1.58, Al127 1.79", "Al127": "O90 1.79, O109 1.96, C128 1.96, C132 1.96"}, "bader_charges_e": {"O90": -1.68, "Al127": 2.47}, "gap_eV": {"r²SCAN+rVV10": 3.6, "HSE06-D3(BJ)": 4.68}, "dipole_e_Å": -0.29}], "positions_Å": {"the reaction's top": "Si72 8.30 6.19 14.77; O90 8.31 5.00 15.76; H91 8.77 3.82 16.90; O95 7.01 6.84 17.46; Al127 8.34 5.68 18.20; C128 9.95 6.81 18.23; H129 10.19 7.37 17.32; H130 10.84 6.23 18.50; H131 9.82 7.56 19.03; C132 7.46 5.55 19.96; H133 6.49 5.04 19.91; H134 7.26 6.57 20.31; H135 8.05 5.07 20.75; C136 7.75 2.13 19.11; C137 9.08 2.65 18.61; C138 10.06 2.89 19.74; O139 8.96 3.90 17.86; H140 7.93 1.21 19.67; H141 7.07 1.91 18.30; H142 7.29 2.86 19.78; H143 9.51 1.94 17.89; H144 11.01 3.28 19.37; H145 9.65 3.60 20.45; H146 10.25 1.95 20.27"}, "notes_on_the_results": {"doubts": ["Its product is a lower form that another search met, perhaps at another place, and no path to that form was searched."]}}, {"sort": "exchange of its Me with the face's O–H", "equation": "O–H* + AlMe₂(OiPr) → O–AlMe(OiPr)* + CH₄"}, {"sort": "an attack at the O that anchors the inhibitor, with a ligand going to the face's Si", "equation": "[C₂H₃O₂]* + AlMe₂(OiPr) → Me* + [C₂H₃O₂]AlMe(OiPr)", "outcome": "DFT converged a saddle. On the way in between the inhibitors, the potential found no hump that lay above both its own top of the reaction and a level 1.1 eV under the gas.", "doubts": ["Some of these results are doubtful; see the notes after them."], "values": [{"quantity": "energy of the saddle, from the layer and the gas apart", "eV": {"r²SCAN+rVV10": 0.09, "HSE06-D3(BJ)": 0.29, "optB88-vdW": 0.1, "rev-vdW-DF2": 0.37, "ωB97M-V": 0.06}, "agreement": "The slab's 5 methods with dispersion agree on the sign, and span 0.31 eV, about a value near zero."}, {"quantity": "barrier, from the bound precursor to the saddle", "eV": {"r²SCAN+rVV10": 1.56, "HSE06-D3(BJ)": 1.73, "optB88-vdW": 1.64, "rev-vdW-DF2": 1.63, "ωB97M-V": 1.52}, "agreement": "The slab's 5 methods with dispersion span 0.21 eV, or 13% of r²SCAN+rVV10's value."}, {"quantity": "reaction energy with all the products on the surface, from the layer and the gas apart", "eV": {"r²SCAN+rVV10": -1.97, "HSE06-D3(BJ)": -1.97, "optB88-vdW": -2.1, "rev-vdW-DF2": -1.82, "ωB97M-V": -1.99}, "agreement": "The slab's 5 methods with dispersion agree on the sign, and span 0.28 eV, or 14% of r²SCAN+rVV10's value."}, {"quantity": "reaction energy with its last product in the gas, from the layer and the gas apart", "eV": {"r²SCAN+rVV10": -1.09, "HSE06-D3(BJ)": -1.04, "optB88-vdW": -0.96, "rev-vdW-DF2": -1.04, "ωB97M-V": -1.03}, "agreement": "The slab's 5 methods with dispersion agree on the sign, and span 0.13 eV, or 12% of r²SCAN+rVV10's value."}], "states": [{"state": "the reaction's top", "energy_eV": 0.09, "lengths_Å": {"Al127–O94": 2.96, "C128–Si72": 2.55, "Al127–C128": 2.0, "O94–Si72": 1.74}, "height_of_its_Al_above_the_undisturbed_layer's_highest_heavy_atom_Å": -1.1, "bonded_neighbours_Å": {"Si72": "O60 1.63, O90 1.64, O70 1.67, O94 1.74", "O94": "C93 1.28, Si72 1.74", "Al127": "O139 1.73, O95 1.86, C132 1.96, C128 2.00", "C128": "H129 1.08, H130 1.09, H131 1.10, Al127 2.00"}, "bader_charges_e": {"Si72": 3.28, "O94": -1.42, "Al127": 2.48, "C128": -0.73}, "gap_eV": {"r²SCAN+rVV10": 4.39, "HSE06-D3(BJ)": 5.54}, "dipole_e_Å": 0.09}, {"state": "the products on the surface", "energy_eV": -1.97, "lengths_Å": {"Al127–O94": 1.88, "C128–Si72": 1.83, "Al127–C128": 3.55, "O94–Si72": 4.32}, "height_of_its_Al_above_the_undisturbed_layer's_highest_heavy_atom_Å": -0.9, "bonded_neighbours_Å": {"Si72": "O90 1.62, O60 1.63, O70 1.66, C128 1.83", "O94": "C93 1.28, Al127 1.88", "Al127": "O139 1.71, O94 1.88, O95 1.90, C132 1.94, C93 2.23", "C128": "H131 1.09, H129 1.09, H130 1.09, Si72 1.83"}, "bader_charges_e": {"Si72": 3.24, "O94": -1.34, "Al127": 2.5, "C128": -0.82}, "gap_eV": {"r²SCAN+rVV10": 4.94, "HSE06-D3(BJ)": 6.09}, "dipole_e_Å": 0.17}, {"state": "the surface without what leaves", "energy_eV": -1.09, "lengths_Å": {"C128–Si72": 1.84}, "bonded_neighbours_Å": {"Si72": "O60 1.63, O90 1.63, O70 1.66, C128 1.84", "C128": "H131 1.09, H129 1.09, H130 1.09, Si72 1.84"}, "bader_charges_e": {"Si72": 3.25, "C128": -0.78}, "gap_eV": {"r²SCAN+rVV10": 5.35, "HSE06-D3(BJ)": 6.76}, "dipole_e_Å": 0.39}], "notes_on_the_results": {"doubts": ["Its saddle wasn't followed down to the reactants and the products."]}}], "not_searched": ["The clean face's reaction AlMe₂(OiPr) → AlC₄H₁₀O* + CH₃* wasn't searched here."], "rates": {"celsius": [150, 250, 350], "gas_pressure_Pa": 10, "log10_collisions_with_a_site_per_second": [4.4, 4.3, 4.3], "the_whole_molecule": {"vibrations": "estimated", "entropy_of_adsorption_J_per_mol_K_at_250_C_and_1_bar": -211, "desorption": {"log10_prefactor_per_second_at_250_C": 19.2, "arrhenius_activation_energy_eV_at_250_C": {"r²SCAN+rVV10": 1.35, "rev-vdW-DF2": 1.15, "optB88-vdW": 1.42, "HSE06-D3(BJ)": 1.32, "ωB97M-V": 1.35}, "log10_rate_constant_per_second": {"r²SCAN+rVV10": [3.1, 6.2, 8.2], "rev-vdW-DF2": [5.4, 8.1, 9.8], "optB88-vdW": [2.2, 5.5, 7.7], "HSE06-D3(BJ)": [3.4, 6.4, 8.5], "ωB97M-V": [3.1, 6.2, 8.3], "spread": [3.2, 2.6, 2.1]}}, "log10_share_of_sites_taken_if_it_did_not_react": {"r²SCAN+rVV10": [0.0, -1.9, -4.0], "rev-vdW-DF2": [-1.1, -3.7, -5.5], "optB88-vdW": [0.0, -1.2, -3.4], "HSE06-D3(BJ)": [0.0, -2.1, -4.2], "ωB97M-V": [0.0, -1.9, -4.0], "spread": [1.1, 2.5, 2.1]}}, "reactions": [{"equation": "O–H* + AlMe₂(OiPr) → O–AlMe₂* + iPrOH", "vibrations": "calculated and estimated", "over_its_transition_state_from_the_bound_molecule": {"log10_prefactor_per_second_at_250_C": 11.6, "arrhenius_activation_energy_eV_at_250_C": {"r²SCAN+rVV10": 0.89, "rev-vdW-DF2": 0.9, "optB88-vdW": 0.89, "HSE06-D3(BJ)": 0.96, "ωB97M-V": 0.84}, "log10_rate_constant_per_second": {"r²SCAN+rVV10": [1.0, 3.0, 4.4], "rev-vdW-DF2": [0.8, 2.9, 4.3], "optB88-vdW": [1.0, 3.0, 4.4], "HSE06-D3(BJ)": [0.1, 2.3, 3.8], "ωB97M-V": [1.6, 3.5, 4.8], "spread": [1.5, 1.2, 1.0]}}, "log10_reverse_rate_constant_per_second": {"r²SCAN+rVV10": [6.0, 7.4, 8.4], "rev-vdW-DF2": [6.4, 7.8, 8.7], "optB88-vdW": [6.3, 7.7, 8.6], "HSE06-D3(BJ)": [6.1, 7.6, 8.5], "ωB97M-V": [5.7, 7.2, 8.2], "spread": [0.7, 0.6, 0.5]}, "log10_chance_that_a_colliding_molecule_reacts_before_it_leaves": {"r²SCAN+rVV10": [-2.1, -3.2, -3.8], "rev-vdW-DF2": [-4.6, -5.2, -5.6], "optB88-vdW": [-1.3, -2.5, -3.3], "HSE06-D3(BJ)": [-3.3, -4.1, -4.7], "ωB97M-V": [-1.5, -2.7, -3.5], "spread": [3.3, 2.7, 2.3]}, "log10_rate_per_site_per_second_if_it_were_the_only_reaction": {"r²SCAN+rVV10": [1.0, 1.2, 0.4], "rev-vdW-DF2": [-0.3, -0.9, -1.3], "optB88-vdW": [1.0, 1.8, 1.0], "HSE06-D3(BJ)": [0.1, 0.2, -0.4], "ωB97M-V": [1.6, 1.6, 0.8], "spread": [1.9, 2.7, 2.3]}}, {"equation": "O–H* + AlMe₂(OiPr) → O–AlMe(OiPr)* + CH₄"}, {"equation": "[C₂H₃O₂]* + AlMe₂(OiPr) → Me* + [C₂H₃O₂]AlMe(OiPr), where the inhibitor's group is in square brackets", "vibrations": "estimated", "over_its_transition_state_from_the_bound_molecule": {"log10_prefactor_per_second_at_250_C": 11.0, "log10_rate_constant_per_second": {"r²SCAN+rVV10": [-7.5, -3.9, -1.5], "rev-vdW-DF2": [-8.4, -4.7, -2.2], "optB88-vdW": [-8.4, -4.7, -2.2], "HSE06-D3(BJ)": [-9.5, -5.6, -2.9], "ωB97M-V": [-7.1, -3.6, -1.3], "spread": [2.4, 2.0, 1.6]}}, "log10_rate_per_site_per_second_if_it_were_the_only_reaction": {"r²SCAN+rVV10": [-7.5, -5.8, -5.5], "rev-vdW-DF2": [-9.5, -8.4, -7.7], "optB88-vdW": [-8.4, -5.9, -5.5], "HSE06-D3(BJ)": [-9.5, -7.7, -7.1], "ωB97M-V": [-7.1, -5.5, -5.2], "spread": [2.4, 2.9, 2.5]}}]}}, "on_the_layer_with_one_molecule_missing": {"the_layer_alone": {"room_above_the_roomiest_site_Å": 5.2, "gap_eV": {"r²SCAN+rVV10": 5.16, "HSE06-D3(BJ)": 6.57}, "band_edges_from_the_vacuum_eV": {"r²SCAN+rVV10": {"highest_filled": -7.01, "lowest_empty": -1.85}, "HSE06-D3(BJ)": {"highest_filled": -7.95, "lowest_empty": -1.38}}, "dipole_e_Å": -0.27}, "binding": {"value": {"quantity": "adsorption energy of the whole precursor, which is negative where it binds", "eV": {"r²SCAN+rVV10": -1.44, "HSE06-D3(BJ)": -1.38, "optB88-vdW": -1.47, "rev-vdW-DF2": -1.25, "ωB97M-V": -1.43}, "agreement": "The slab's 5 methods with dispersion agree on the sign, and span 0.22 eV, or 15% of r²SCAN+rVV10's value."}, "held_by": "bonding of its Al to an inhibitor's O", "shortest_distances_Å": {"its Al to an inhibitor's O": 1.93}, "height_of_its_Al_above_the_undisturbed_layer's_highest_heavy_atom_Å": 0.4, "bader_charge_of_the_bound_molecule_e": 0.03}, "reactions": [{"sort": "exchange of its OiPr with the face's O–H", "equation": "O–H* + AlMe₂(OiPr) → O–AlMe₂* + iPrOH", "outcome": "DFT converged a saddle, which in the learned potential leads from the whole precursor to the products. On the way in between the inhibitors, the potential found no hump that lay above both its own top of the reaction and a level 1.1 eV under the gas.", "values": [{"quantity": "energy of the saddle, from the layer and the gas apart", "eV": {"r²SCAN+rVV10": -0.99, "HSE06-D3(BJ)": -1.06, "optB88-vdW": -1.17, "rev-vdW-DF2": -0.86, "ωB97M-V": -0.96}, "agreement": "The slab's 5 methods with dispersion agree on the sign, and span 0.31 eV, or 31% of r²SCAN+rVV10's value."}, {"quantity": "barrier, from the bound precursor to the saddle", "eV": {"r²SCAN+rVV10": 0.46, "HSE06-D3(BJ)": 0.33, "optB88-vdW": 0.3, "rev-vdW-DF2": 0.39, "ωB97M-V": 0.47}, "agreement": "The slab's 5 methods with dispersion span 0.17 eV, or 37% of r²SCAN+rVV10's value."}, {"quantity": "reaction energy with all the products on the surface, from the layer and the gas apart", "eV": {"r²SCAN+rVV10": -1.9, "HSE06-D3(BJ)": -1.94, "optB88-vdW": -2.05, "rev-vdW-DF2": -1.71, "ωB97M-V": -1.94}, "agreement": "The slab's 5 methods with dispersion agree on the sign, and span 0.34 eV, or 18% of r²SCAN+rVV10's value."}, {"quantity": "reaction energy with its last product in the gas, from the layer and the gas apart", "eV": {"r²SCAN+rVV10": -0.87, "HSE06-D3(BJ)": -0.87, "optB88-vdW": -0.83, "rev-vdW-DF2": -0.72, "ωB97M-V": -0.85}, "agreement": "The slab's 5 methods with dispersion agree on the sign, and span 0.15 eV, or 17% of r²SCAN+rVV10's value."}], "states": [{"state": "the reaction's top", "energy_eV": -0.99, "lengths_Å": {"H91–O134": 1.42, "Al122–O90": 1.96, "O90–H91": 1.08, "Al122–O134": 1.8}, "height_of_its_Al_above_the_undisturbed_layer's_highest_heavy_atom_Å": -1.1, "bonded_neighbours_Å": {"O90": "H91 1.08, Si71 1.63, Al122 1.96", "H91": "O90 1.08, Al122 2.00", "Al122": "O134 1.80, O90 1.96, C123 1.95, C127 1.96, H91 2.00", "O134": "C132 1.43, Al122 1.80"}, "bader_charges_e": {"O90": -1.57, "H91": 0.65, "Al122": 2.45, "O134": -1.38}, "gap_eV": {"r²SCAN+rVV10": 4.43, "HSE06-D3(BJ)": 5.29}, "dipole_e_Å": -0.4}, {"state": "the products on the surface", "energy_eV": -1.9, "lengths_Å": {"H91–O134": 0.97, "Al122–O90": 1.75, "O90–H91": 3.44, "Al122–O134": 1.93}, "height_of_its_Al_above_the_undisturbed_layer's_highest_heavy_atom_Å": -1.2, "bonded_neighbours_Å": {"O90": "Si71 1.58, Al122 1.75", "H91": "O134 0.97", "Al122": "O90 1.75, O134 1.93, C123 1.96, C127 1.96", "O134": "H91 0.97, C132 1.48, Al122 1.93"}, "bader_charges_e": {"O90": -1.69, "H91": 0.61, "Al122": 2.48, "O134": -1.25}, "gap_eV": {"r²SCAN+rVV10": 4.47, "HSE06-D3(BJ)": 5.33}, "dipole_e_Å": -0.3}, {"state": "the surface without what leaves", "energy_eV": -0.87, "lengths_Å": {"Al122–O90": 1.77}, "height_of_its_Al_above_the_undisturbed_layer's_highest_heavy_atom_Å": -1.1, "bonded_neighbours_Å": {"O90": "Si71 1.58, Al122 1.77", "Al122": "O90 1.77, O118 1.97, C123 1.95, C127 1.96"}, "bader_charges_e": {"O90": -1.68, "Al122": 2.47}, "gap_eV": {"r²SCAN+rVV10": 3.56, "HSE06-D3(BJ)": 4.66}, "dipole_e_Å": -0.31}], "positions_Å": {"the reaction's top": "Si71 10.30 0.74 14.47; O90 11.23 0.98 15.78; H91 12.25 1.33 15.67; Al122 12.15 0.31 17.39; C123 12.17 -1.63 17.38; H124 11.77 -2.06 16.46; H125 11.61 -2.07 18.21; H126 13.20 -2.00 17.47; C127 11.56 1.29 18.98; H128 11.14 0.61 19.72; H129 10.79 2.03 18.74; H130 12.38 1.83 19.47; C131 15.28 2.34 15.49; C132 14.61 1.83 16.75; C133 15.54 0.95 17.57; O134 13.44 1.09 16.40; H135 16.15 2.94 15.74; H136 14.59 2.98 14.92; H137 15.59 1.51 14.86; H138 14.31 2.69 17.36; H139 15.05 0.61 18.48; H140 15.85 0.08 16.99; H141 16.43 1.51 17.85"}}, {"sort": "exchange of its Me with the face's O–H", "equation": "O–H* + AlMe₂(OiPr) → O–AlMe(OiPr)* + CH₄"}, {"sort": "an attack at the O that anchors the inhibitor, with a ligand going to the face's Si", "equation": "[C₂H₃O₂]* + AlMe₂(OiPr) → Me* + [C₂H₃O₂]AlMe(OiPr)", "outcome": "DFT converged a saddle.", "doubts": ["Its way in between the inhibitors wasn't followed all the way from the gas, and may have a higher point.", "Some of these results are doubtful; see the notes after them."], "values": [{"quantity": "energy of the saddle, from the layer and the gas apart", "eV": {"r²SCAN+rVV10": 0.04, "HSE06-D3(BJ)": 0.23, "optB88-vdW": 0.04, "rev-vdW-DF2": 0.3, "ωB97M-V": 0.03}, "agreement": "The slab's 5 methods with dispersion agree on the sign, and span 0.27 eV, about a value near zero."}, {"quantity": "barrier, from the bound precursor to the saddle", "eV": {"r²SCAN+rVV10": 1.48, "HSE06-D3(BJ)": 1.61, "optB88-vdW": 1.51, "rev-vdW-DF2": 1.55, "ωB97M-V": 1.46}, "agreement": "The slab's 5 methods with dispersion span 0.15 eV, or 10% of r²SCAN+rVV10's value."}, {"quantity": "reaction energy with all the products on the surface, from the layer and the gas apart", "eV": {"r²SCAN+rVV10": -1.98, "HSE06-D3(BJ)": -1.98, "optB88-vdW": -2.1, "rev-vdW-DF2": -1.84, "ωB97M-V": -1.99}, "agreement": "The slab's 5 methods with dispersion agree on the sign, and span 0.26 eV, or 13% of r²SCAN+rVV10's value."}, {"quantity": "reaction energy with its last product in the gas, from the layer and the gas apart", "eV": {"r²SCAN+rVV10": -1.12, "HSE06-D3(BJ)": -1.07, "optB88-vdW": -1.0, "rev-vdW-DF2": -1.07, "ωB97M-V": -1.06}, "agreement": "The slab's 5 methods with dispersion agree on the sign, and span 0.12 eV, or 11% of r²SCAN+rVV10's value."}], "states": [{"state": "the reaction's top", "energy_eV": 0.04, "lengths_Å": {"Al122–O96": 2.94, "C123–Si72": 2.61, "Al122–C123": 2.0, "O96–Si72": 1.74}, "height_of_its_Al_above_the_undisturbed_layer's_highest_heavy_atom_Å": -1.0, "bonded_neighbours_Å": {"Si72": "O60 1.62, O92 1.64, O70 1.67, O96 1.74", "O96": "C95 1.28, Si72 1.74", "Al122": "O134 1.74, O97 1.86, C127 1.95, C123 2.00", "C123": "H125 1.09, H124 1.09, H126 1.10, Al122 2.00"}, "bader_charges_e": {"Si72": 3.28, "O96": -1.42, "Al122": 2.48, "C123": -0.71}, "gap_eV": {"r²SCAN+rVV10": 4.31, "HSE06-D3(BJ)": 5.43}, "dipole_e_Å": -0.13}, {"state": "the products on the surface", "energy_eV": -1.98, "lengths_Å": {"Al122–O96": 1.9, "C123–Si72": 1.83, "Al122–C123": 3.37, "O96–Si72": 4.51}, "height_of_its_Al_above_the_undisturbed_layer's_highest_heavy_atom_Å": -1.1, "bonded_neighbours_Å": {"Si72": "O92 1.63, O60 1.63, O70 1.65, C123 1.83", "O96": "C95 1.28, Al122 1.90", "Al122": "O134 1.72, O97 1.89, O96 1.90, C127 1.94, C95 2.23", "C123": "H125 1.09, H126 1.09, H124 1.09, Si72 1.83"}, "bader_charges_e": {"Si72": 3.25, "O96": -1.34, "Al122": 2.5, "C123": -0.81}, "gap_eV": {"r²SCAN+rVV10": 4.78, "HSE06-D3(BJ)": 5.99}, "dipole_e_Å": 0.01}, {"state": "the surface without what leaves", "energy_eV": -1.12, "lengths_Å": {"C123–Si72": 1.84}, "bonded_neighbours_Å": {"Si72": "O60 1.62, O92 1.63, O70 1.65, C123 1.84", "C123": "H126 1.09, H125 1.09, H124 1.09, Si72 1.84"}, "bader_charges_e": {"Si72": 3.25, "C123": -0.78}, "gap_eV": {"r²SCAN+rVV10": 5.18, "HSE06-D3(BJ)": 6.57}, "dipole_e_Å": 0.15}], "notes_on_the_results": {"doubts": ["Its saddle wasn't followed down to the reactants and the products."]}}], "not_searched": ["The clean face's reaction AlMe₂(OiPr) → AlC₄H₁₀O* + CH₃* wasn't searched here."], "rates": {"celsius": [150, 250, 350], "gas_pressure_Pa": 10, "log10_collisions_with_a_site_per_second": [4.4, 4.3, 4.3], "the_whole_molecule": {"vibrations": "estimated", "entropy_of_adsorption_J_per_mol_K_at_250_C_and_1_bar": -209, "desorption": {"log10_prefactor_per_second_at_250_C": 19.0, "arrhenius_activation_energy_eV_at_250_C": {"r²SCAN+rVV10": 1.33, "rev-vdW-DF2": 1.13, "optB88-vdW": 1.35, "HSE06-D3(BJ)": 1.27, "ωB97M-V": 1.31}, "log10_rate_constant_per_second": {"r²SCAN+rVV10": [3.2, 6.2, 8.3], "rev-vdW-DF2": [5.5, 8.1, 9.8], "optB88-vdW": [2.9, 6.0, 8.1], "HSE06-D3(BJ)": [3.9, 6.8, 8.7], "ωB97M-V": [3.4, 6.4, 8.4], "spread": [2.6, 2.1, 1.7]}}, "log10_share_of_sites_taken_if_it_did_not_react": {"r²SCAN+rVV10": [0.0, -1.9, -4.0], "rev-vdW-DF2": [-1.1, -3.8, -5.5], "optB88-vdW": [0.0, -1.7, -3.8], "HSE06-D3(BJ)": [-0.1, -2.5, -4.5], "ωB97M-V": [0.0, -2.0, -4.1], "spread": [1.1, 2.1, 1.7]}}, "reactions": [{"equation": "O–H* + AlMe₂(OiPr) → O–AlMe₂* + iPrOH", "vibrations": "calculated and estimated", "over_its_transition_state_from_the_bound_molecule": {"log10_prefactor_per_second_at_250_C": 11.9, "arrhenius_activation_energy_eV_at_250_C": {"r²SCAN+rVV10": 0.38, "rev-vdW-DF2": 0.31, "optB88-vdW": 0.22, "HSE06-D3(BJ)": 0.25, "ωB97M-V": 0.39}, "log10_rate_constant_per_second": {"r²SCAN+rVV10": [7.4, 8.2, 8.8], "rev-vdW-DF2": [8.2, 8.9, 9.4], "optB88-vdW": [9.3, 9.8, 10.1], "HSE06-D3(BJ)": [8.9, 9.5, 9.9], "ωB97M-V": [7.2, 8.1, 8.7], "spread": [2.1, 1.7, 1.4]}}, "log10_reverse_rate_constant_per_second": {"r²SCAN+rVV10": [3.1, 5.0, 6.3], "rev-vdW-DF2": [3.9, 5.7, 6.8], "optB88-vdW": [3.5, 5.3, 6.6], "HSE06-D3(BJ)": [3.4, 5.2, 6.5], "ωB97M-V": [2.3, 4.3, 5.7], "spread": [1.6, 1.4, 1.1]}, "desorption_of_its_by_product": {"log10_prefactor_per_second_at_250_C": 17.0, "arrhenius_activation_energy_eV_at_250_C": {"r²SCAN+rVV10": 0.93, "rev-vdW-DF2": 0.89, "optB88-vdW": 1.11, "HSE06-D3(BJ)": 0.97, "ωB97M-V": 0.99}, "log10_rate_constant_per_second": {"r²SCAN+rVV10": [5.9, 8.0, 9.5], "rev-vdW-DF2": [6.4, 8.4, 9.8], "optB88-vdW": [3.7, 6.3, 8.0], "HSE06-D3(BJ)": [5.4, 7.7, 9.2], "ωB97M-V": [5.2, 7.5, 9.0], "spread": [2.7, 2.1, 1.8]}}, "log10_chance_that_a_colliding_molecule_reacts_before_it_leaves": {"r²SCAN+rVV10": [0.0, 0.0, -0.1], "rev-vdW-DF2": [0.0, -0.1, -0.6], "optB88-vdW": [0.0, 0.0, 0.0], "HSE06-D3(BJ)": [0.0, 0.0, 0.0], "ωB97M-V": [0.0, 0.0, -0.2], "spread": [0.0, 0.1, 0.6]}, "log10_rate_per_site_per_second_if_it_were_the_only_reaction": {"r²SCAN+rVV10": [4.4, 4.3, 4.2], "rev-vdW-DF2": [4.4, 4.3, 3.7], "optB88-vdW": [4.4, 4.3, 4.3], "HSE06-D3(BJ)": [4.4, 4.3, 4.3], "ωB97M-V": [4.4, 4.3, 4.1], "spread": [0.0, 0.0, 0.6]}}, {"equation": "O–H* + AlMe₂(OiPr) → O–AlMe(OiPr)* + CH₄"}, {"equation": "[C₂H₃O₂]* + AlMe₂(OiPr) → Me* + [C₂H₃O₂]AlMe(OiPr), where the inhibitor's group is in square brackets", "vibrations": "estimated", "over_its_transition_state_from_the_bound_molecule": {"log10_prefactor_per_second_at_250_C": 10.9, "log10_rate_constant_per_second": {"r²SCAN+rVV10": [-6.7, -3.3, -1.0], "rev-vdW-DF2": [-7.4, -3.9, -1.5], "optB88-vdW": [-7.0, -3.6, -1.2], "HSE06-D3(BJ)": [-8.2, -4.5, -2.0], "ωB97M-V": [-6.3, -3.0, -0.8], "spread": [1.9, 1.5, 1.2]}}, "log10_rate_per_site_per_second_if_it_were_the_only_reaction": {"r²SCAN+rVV10": [-6.7, -5.2, -5.0], "rev-vdW-DF2": [-8.5, -7.7, -7.1], "optB88-vdW": [-7.0, -5.2, -5.0], "HSE06-D3(BJ)": [-8.3, -7.0, -6.5], "ωB97M-V": [-6.4, -5.1, -4.9], "spread": [2.1, 2.6, 2.2]}}]}}, "run_times": ["annealing of the layer with the learned potential PET-MAD and D3(BJ), 2 runs (121 to 126 atoms): 353 to 488 s each on 16 vCPUs (AMD EPYC).", "search for the precursor's poses on the layer with the learned potential PET-MAD and D3(BJ), 2 runs (141 to 146 atoms): 872 to 971 s each on 16 vCPUs (AMD EPYC).", "search for the precursor's reaction in the layer with the learned potential PET-MAD and D3(BJ), 6 runs (141 to 146 atoms): 2,369 to 3,819 s each on 16 vCPUs (AMD EPYC).", "r²SCAN+rVV10 relaxation of a molecule in the DFT code, with the learned potential PET-MAD choosing the steps, 5 runs (5 to 23 atoms): 23 to 155 s each on 8 vCPUs (AMD EPYC, Intel Xeon).", "r²SCAN+rVV10 single point of a molecule in the DFT code, with a search for lower electronic states, 5 runs (5 to 23 atoms): 23 to 128 s each on 8 vCPUs (AMD EPYC, Intel Xeon).", "r²SCAN+rVV10 relaxation, with the learned potential PET-MAD choosing the steps, 32 runs (118 to 146 atoms): 22 to 250 s each on 16 vCPUs (AMD EPYC, Intel Xeon).", "anneals by molecular dynamics, and relaxations with a learned potential, and not DFT, 8 runs (141 to 146 atoms): 120 to 190 s each on one shared H100.", "r²SCAN+rVV10 single point, with a search for lower electronic states, 23 runs (118 to 146 atoms): 52 to 217 s each on 16 vCPUs (AMD EPYC, Intel Xeon).", "r²SCAN+rVV10 search for a saddle in the DFT code, with the learned potential PET-MAD choosing the steps, 10 runs (141 to 146 atoms): 76 to 572 s each on 16 vCPUs (AMD EPYC, Intel Xeon).", "rev-vdW-DF2 single point, with a search for lower electronic states, 3 runs (121 to 134 atoms): 47 to 57 s each on 16 vCPUs (AMD EPYC).", "optB88-vdW single point, with a search for lower electronic states, 3 runs (121 to 134 atoms): 47 to 68 s each on 16 vCPUs (AMD EPYC).", "HSE06-D3(BJ) single point, with a search for lower electronic states (126 atoms): 17 s on one H100.", "ωB97M-V single point, with a search for lower electronic states, 2 runs (121 to 126 atoms): 27 to 32 s each on one H200.", "rev-vdW-DF2 single point of a molecule in the DFT code, with a search for lower electronic states, 5 runs (5 to 23 atoms): 16 to 150 s each on 8 vCPUs (AMD EPYC, Intel Xeon).", "optB88-vdW single point of a molecule in the DFT code, with a search for lower electronic states, 5 runs (5 to 23 atoms): 17 to 65 s each on 8 vCPUs (AMD EPYC, Intel Xeon).", "HSE06-D3(BJ) single point of a molecule in the DFT code, with a search for lower electronic states (20 atoms): 12 s on one H100.", "ωB97M-V single point of a molecule in the DFT code, with a search for lower electronic states (20 atoms): 17 s on one H100.", "HSE06-D3(BJ) single point of a molecule in the DFT code, with a search for lower electronic states, 2 runs (5 to 12 atoms): 14 to 29 s each on 8 vCPUs (AMD EPYC).", "ωB97M-V single point of a molecule in the DFT code, with a search for lower electronic states, 2 runs (5 to 12 atoms): 60 to 65 s each on 8 vCPUs (AMD EPYC).", "HSE06-D3(BJ) single point of a molecule in the DFT code, with a search for lower electronic states, 2 runs (23 atoms): 31 to 47 s each on 16 vCPUs (AMD EPYC).", "ωB97M-V single point of a molecule in the DFT code, with a search for lower electronic states, 2 runs (23 atoms): 90 to 283 s each on 16 vCPUs (AMD EPYC, Intel Xeon).", "rev-vdW-DF2 single points on 10 structures in the DFT code, with a search for lower electronic states, 2 runs (141 to 146 atoms): 408 to 442 s each on 16 vCPUs (AMD EPYC).", "optB88-vdW single points on 10 structures in the DFT code, with a search for lower electronic states, 2 runs (141 to 146 atoms): 916 to 1,559 s each on 16 vCPUs (Intel Xeon).", "HSE06-D3(BJ) single points on 10 structures in the DFT code, with a search for lower electronic states, 2 runs (141 to 146 atoms): 1,869 to 2,024 s each on 16 vCPUs (AMD EPYC).", "ωB97M-V single points on 10 structures in the DFT code, with a search for lower electronic states, 2 runs (141 to 146 atoms): 5,037 to 7,190 s each on 16 vCPUs (AMD EPYC).", "r²SCAN+rVV10 force constants by finite differences in the DFT code, 8 runs (121 to 146 atoms): 209 to 1,567 s each on 16 vCPUs (AMD EPYC, Intel Xeon).", "r²SCAN+rVV10 force constants by finite differences in the DFT code (20 atoms): 1,429 s on 8 vCPUs (Intel Xeon).", "HSE06-D3(BJ) single point, with a search for lower electronic states (121 atoms): 15 s on one H200.", "HSE06-D3(BJ) single point, with a search for lower electronic states (134 atoms): 177 s on 16 vCPUs (AMD EPYC).", "ωB97M-V single point, with a search for lower electronic states (134 atoms): 1,322 s on 16 vCPUs (Intel Xeon)."]}